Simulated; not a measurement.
{"material": "ZrW₂ on Ge(111)", "family": "metallic compounds on silicon and germanium", "design": {"semiconductor": "Ge", "face": "(111)", "contact": "ZrW2"}, "name": "ZrW₂ on Ge(111)", "semiconductor": "Ge", "semiconductor_face": "(111)", "contact": "ZrW2", "contact_structure": "relaxed from COD 1540828", "contact_space_group": "Fd-3m", "spin": "none, so any magnetic order is left out", "terminating_element": null, "segregated_element": null, "method": "Periodic cells of alternating semiconductor and contact, each with two interfaces and its own orientation of the contact, which takes the strain. The learned potential PET-MAD chose each cell's endings and arrangement. Our DFT code then relaxed all but the semiconductor's middle in r²SCAN (PAW, 480 eV). A barrier joins r²SCAN's Fermi level to the bulk's HSE06 band edges through the electrostatic potential in that middle, with spin–orbit coupling in the valence edge. It and the interface energy are means of the cell's two interfaces. The interface energy is against the bulk semiconductor and the strained contact, whose strain energy is the learned potential's, at the chemical potentials given, which are in the middle of any range that is left free, and against the pure element for any added atoms. That with no reservoir has each cell at the potentials that favour it least, of those that the two crystals allow. A relaxation has settled once its forces are under 0.12 eV/Å and the next step promises under 0.03 eV, or once they are under 0.35 eV/Å and two steps have gained under 0.03 eV.", "check_against_measurements": {"summary": "This method failed its comparison with measurements on such contacts. Against published barriers of 12 compound contacts on Si and Ge, half of them sputtered nitrides and most with one reading, it was 0.30 eV off (root mean square). The difference between two contacts was 0.36 eV off, which is worse than the 0.26 eV of predicting none, and had the right sign in only 7 of 18 pairs that differ by 0.2 eV or more. Three of the nitrides, including the worst miss, had an amorphous layer at the interface, which the calculation lacks, but it fails without them too. SiGe and interface energies are unchecked. So these values are this method's, and aren't known to be a real contact's.", "properties": {}}, "known_limit": "In the comparison with measurements, six of the seven contacts on Ge whose electron barriers were calculated under 0.35 eV measure 0.49 to 0.60 eV. So a low calculated electron barrier on Ge, or a high one for holes, is probably not a real contact's.", "notes": ["every interface is clean and at 0 K; the search lets the outer 3 to 4 Å of each crystal mix, which for a reactive metal can take up most or all of the contact, as that may be only 11 Å thick", "the search is short and can miss the lowest arrangement, and the barriers have no image lowering or band bending", "the k-mesh is shifted to leave out the zone's centre, so states at a band's very edge aren't sampled; a negative barrier means that the Fermi level lies in the band, and its size is rough", "VASP supplied the band edges' small steps from the k-mesh to the true extrema, and the spin–orbit shift"], "caution": "Some of these results are doubtful; see the notes after them.", "electron_barrier_eV": 0.48, "hole_barrier_eV": 0.17, "hse06_band_gap_eV": 0.65, "interface_energy_J_per_m2": 0.24, "interface_energy_with_no_reservoir_J_per_m2": 0.4, "values_are": "means over the cells", "cells_without_a_result": 0, "barrier_standard_error_eV": 0.13, "barrier_standard_error_is": "from the difference between a cell's two interfaces", "chemical_potentials_against_the_elements_eV": {"Ge": 0.0, "Zr": -0.21, "W": -0.1}, "cells": [{"contact_face": "(111)", "contact_strains_percent": [-1.6, -1.6], "area_angstrom2": 97.6, "formula": "Ge108W52Zr35", "electron_barrier_eV": 0.42, "hole_barrier_eV": 0.23, "interface_energy_J_per_m2": 0.18, "rough_electron_barriers_at_the_semiconductors_upper_and_lower_faces_from_the_field_in_its_middle_eV": [0.18, 0.66], "depth_of_the_deepest_atom_whose_bonding_differs_from_the_bulks_angstrom": 4.2, "k_mesh": [4, 4, 1], "largest_force_eV_per_angstrom": 0.109, "relaxation_settled": true, "thickest_mixed_layer_angstrom": 2.5, "contact_atoms": 87, "contact_atoms_over_3.6_angstrom_from_the_semiconductors": 57, "structure_from_the_learned_potential": {"lattice_angstrom": [[-2.007, 10.427, 0.0], [-8.027, -6.951, 0.0], [0.583, -1.533, 40.694]], "species": ["W", "W", "W", "W", "W", "W", "W", "W", "W", "W", "W", "W", "Zr", "Zr", "Zr", "Zr", "W", "W", "W", "W", "Zr", "Zr", "Zr", "Zr", "Ge", "Ge", "Ge", "Ge", "Ge", "Ge", "Ge", "Ge", "Ge", "Ge", "Zr", "Ge", "Ge", "Ge", "Zr", "Ge", "Ge", "Ge", "Ge", "Ge", "Ge", "Ge", "Ge", "Ge", "Ge", "Ge", "Ge", "Ge", "Ge", "Ge", "Ge", "Ge", "Ge", "Ge", "Ge", "Ge", "Ge", "Ge", "Ge", "Ge", "Ge", "Ge", "Ge", "Ge", "Ge", "Ge", "Ge", "Ge", "Ge", "Ge", "Ge", "Ge", "Ge", "Ge", "Ge", "Ge", "Ge", "Ge", "Ge", "Ge", "Ge", "Ge", "Ge", "Ge", "Ge", "Ge", "Ge", "Ge", "Ge", "Ge", "Ge", "Ge", "Ge", "Ge", "Ge", "Ge", "Ge", "Ge", "Ge", "Ge", "Ge", "Ge", "Ge", "Ge", "Ge", "Ge", "Ge", "Ge", "Ge", "Ge", "Ge", "Ge", "Ge", "Ge", "Ge", "Ge", "Ge", "Ge", "Ge", "Zr", "Zr", "Ge", "Ge", "Ge", "Ge", "Ge", "Ge", "Ge", "Ge", "Ge", "Ge", "Zr", "Zr", "Zr", "W", "Ge", "W", "W", "W", "Zr", "Zr", "Zr", "Zr", "W", "W", "W", "W", "W", "W", "W", "W", "W", "W", "W", "W", "Zr", "Zr", "Zr", "Zr", "W", "W", "W", "W", "Zr", "Zr", "Zr", "Zr", "W", "W", "W", "W", "W", "W", "W", "W", "W", "W", "W", "W", "Zr", "Zr", "Zr", "Zr", "W", "W", "W", "W", "Zr", "Zr", "Zr", "Zr"], "cartesian_positions_angstrom": [[-1.015, 0.74, -16.435], [-3.03, -0.998, -16.415], [-3.539, 1.617, -16.41], [-7.032, -4.498, -16.389], [-5.037, -2.768, -16.387], [-4.54, 6.787, -16.376], [-8.546, 3.291, -16.36], [-4.045, 4.196, -16.359], [-7.534, -1.888, -16.357], [-2.035, 5.936, -16.352], [-6.064, 2.434, -16.34], [-8.052, 0.699, -16.316], [-1.501, 3.395, -14.786], [-2.577, 8.547, -14.766], [-5.493, -0.167, -14.74], [-6.549, 5.04, -14.702], [-3.509, -2.432, -14.215], [-7.521, -5.995, -14.211], [-4.64, 2.746, -14.153], [-8.57, -0.756, -14.108], [-2.493, 0.573, -13.796], [-6.502, -3.112, -13.619], [-3.597, 5.6, -13.566], [-7.565, 2.087, -13.41], [-0.544, 2.311, -12.291], [-2.93, 3.122, -12.28], [-6.668, -0.727, -12.245], [-1.874, 7.456, -12.22], [-2.407, 9.95, -12.127], [-4.785, 1.038, -12.047], [-5.838, 6.612, -12.033], [-8.065, 4.589, -12.049], [-3.131, -1.294, -11.937], [-5.646, 3.764, -11.819], [-1.001, 4.812, -11.284], [-6.082, -3.627, -10.892], [-7.883, 0.818, -10.78], [-3.474, 6.205, -10.765], [-2.288, 0.976, -10.518], [-5.938, 3.485, -8.938], [-10.053, 3.497, -8.877], [-2.007, 3.537, -8.828], [-4.037, -0.016, -8.691], [-8.024, 0.058, -8.472], [-3.956, 6.904, -8.488], [-5.985, -3.537, -8.472], [-7.994, 4.514, -7.856], [-5.959, 1.231, -7.808], [-8.038, -2.347, -7.808], [-4.005, 4.555, -7.781], [-2.018, 8.216, -7.771], [-3.976, -2.297, -7.791], [-1.952, 1.195, -7.743], [-8.027, -2.317, -5.325], [-2.007, 8.11, -5.325], [-6.02, 1.158, -5.325], [-8.027, 4.634, -5.325], [-2.007, 1.158, -5.325], [-4.013, 4.634, -5.325], [-4.013, -2.317, -5.325], [-6.02, -1.158, -4.506], [-8.027, 2.317, -4.506], [-4.013, 2.317, -4.506], [-6.02, 5.793, -4.506], [-8.027, -4.634, -4.506], [-2.007, 5.793, -4.506], [-2.007, -1.158, -4.506], [-6.02, -1.158, -2.048], [-8.027, 2.317, -2.048], [-4.013, 2.317, -2.048], [-6.02, 5.793, -2.048], [-8.027, -4.634, -2.048], [-2.007, 5.793, -2.048], [-2.007, -1.158, -2.048], [-4.013, 0.0, -1.229], [-6.02, 3.476, -1.229], [-2.007, 3.476, -1.229], [-4.013, 6.951, -1.229], [-6.02, -3.476, -1.229], [-8.027, 0.0, -1.229], [-2.007, 10.427, -1.229], [-4.013, 0.0, 1.229], [-6.02, 3.476, 1.229], [-2.007, 3.476, 1.229], [-4.013, 6.951, 1.229], [-6.02, -3.476, 1.229], [-8.027, 0.0, 1.229], [0.0, 0.0, 1.229], [-2.007, 1.158, 2.048], [-4.013, 4.634, 2.048], [-8.027, -2.317, 2.048], [-2.007, 8.11, 2.048], [-4.013, -2.317, 2.048], [-6.02, 1.158, 2.048], [-8.027, 4.634, 2.048], [-2.007, 1.158, 4.506], [-4.013, 4.634, 4.506], [-8.027, -2.317, 4.506], [-2.007, 8.11, 4.506], [-4.013, -2.317, 4.506], [-6.02, 1.158, 4.506], [-8.027, 4.634, 4.506], [-8.027, -4.634, 5.325], [-2.007, 5.793, 5.325], [-6.02, -1.158, 5.325], [-8.027, 2.317, 5.325], [-2.007, -1.158, 5.325], [-4.013, 2.317, 5.325], [-6.02, 5.793, 5.325], [-2.028, -1.13, 7.74], [-5.941, -1.149, 7.787], [-2.078, 5.824, 7.789], [-8.034, -4.72, 7.805], [-6.076, 5.74, 7.78], [-4.024, 2.383, 7.787], [-8.002, 2.227, 7.85], [-8.009, -0.143, 8.599], [-1.92, 3.537, 8.631], [-6.11, -3.448, 8.665], [-2.0, 10.308, 8.704], [-4.106, 7.008, 8.694], [-3.949, 0.07, 8.743], [-6.102, 3.421, 8.841], [-6.191, 5.65, 10.594], [-4.005, 2.759, 10.611], [-7.671, -0.8, 11.0], [-8.549, 4.44, 11.077], [-8.004, 1.725, 11.177], [-2.541, 9.569, 11.115], [-5.663, 0.714, 11.136], [-3.561, 5.421, 11.158], [-1.588, 3.985, 11.162], [-4.592, 7.917, 11.18], [-2.978, 0.112, 11.205], [-6.63, -3.497, 11.204], [-0.962, 1.711, 12.607], [-4.965, -1.7, 12.613], [-1.939, 7.051, 12.636], [-7.975, -2.304, 13.063], [-5.88, 3.586, 13.119], [-4.107, 1.308, 13.154], [-8.911, 2.973, 13.198], [-4.954, 6.32, 13.185], [-5.892, -4.643, 13.733], [-6.976, 0.672, 13.761], [-2.965, 4.069, 13.765], [-1.966, -1.107, 13.803], [-6.462, -1.981, 15.329], [-8.457, -3.726, 15.33], [-8.967, -1.12, 15.336], [-4.459, -0.239, 15.35], [-7.971, -6.322, 15.373], [-3.45, 6.711, 15.363], [-2.448, 1.5, 15.365], [-3.964, -2.845, 15.371], [-9.484, 1.492, 15.39], [-7.462, 3.235, 15.434], [-4.95, 2.366, 15.455], [-5.441, 4.98, 15.463], [-2.936, 4.102, 17.066], [-6.967, 0.619, 17.061], [-1.952, -1.109, 17.059], [-5.961, -4.582, 17.056], [-4.961, -1.688, 17.596], [-0.94, 1.79, 17.599], [-5.96, 3.524, 17.645], [-1.946, 6.996, 17.604], [-3.951, 1.201, 18.186], [-7.965, -2.268, 18.164], [-4.954, 6.428, 18.19], [-8.976, 2.942, 18.187], [-3.455, -1.397, 19.839], [-7.464, -4.869, 19.84], [-4.45, 3.814, 19.866], [-8.463, 0.336, 19.852], [-5.461, -3.134, 19.845], [-1.445, 0.343, 19.839], [-6.462, 2.071, 19.869], [-2.444, 5.552, 19.847], [-5.962, -0.53, 19.851], [-1.943, 2.949, 19.847], [-6.963, 4.685, 19.862], [-2.946, 8.158, 19.84], [-3.956, 1.208, 21.523], [-7.966, -2.263, 21.52], [-4.957, 6.422, 21.515], [-8.969, 2.946, 21.513], [-5.959, -4.579, 22.092], [-1.949, -1.105, 22.065], [-6.967, 0.622, 22.119], [-2.951, 4.108, 22.101], [-4.963, -1.687, 22.637], [-0.942, 1.806, 22.622], [-5.963, 3.516, 22.65], [-1.948, 6.996, 22.631]]}, "structure_relaxed_in_r2scan": {"lattice_angstrom": [[-2.007, 10.427, 0.0], [-8.027, -6.951, 0.0], [0.593, -1.53, 40.701]], "species": ["W", "W", "W", "W", "W", "W", "W", "W", "W", "W", "W", "W", "Zr", "Zr", "Zr", "Zr", "W", "W", "W", "W", "Zr", "Zr", "Zr", "Zr", "Ge", "Ge", "Ge", "Ge", "Ge", "Ge", "Ge", "Ge", "Ge", "Ge", "Zr", "Ge", "Ge", "Ge", "Zr", "Ge", "Ge", "Ge", "Ge", "Ge", "Ge", "Ge", "Ge", "Ge", "Ge", "Ge", "Ge", "Ge", "Ge", "Ge", "Ge", "Ge", "Ge", "Ge", "Ge", "Ge", "Ge", "Ge", "Ge", "Ge", "Ge", "Ge", "Ge", "Ge", "Ge", "Ge", "Ge", "Ge", "Ge", "Ge", "Ge", "Ge", "Ge", "Ge", "Ge", "Ge", "Ge", "Ge", "Ge", "Ge", "Ge", "Ge", "Ge", "Ge", "Ge", "Ge", "Ge", "Ge", "Ge", "Ge", "Ge", "Ge", "Ge", "Ge", "Ge", "Ge", "Ge", "Ge", "Ge", "Ge", "Ge", "Ge", "Ge", "Ge", "Ge", "Ge", "Ge", "Ge", "Ge", "Ge", "Ge", "Ge", "Ge", "Ge", "Ge", "Ge", "Ge", "Ge", "Ge", "Zr", "Zr", "Ge", "Ge", "Ge", "Ge", "Ge", "Ge", "Ge", "Ge", "Ge", "Ge", "Zr", "Zr", "Zr", "W", "Ge", "W", "W", "W", "Zr", "Zr", "Zr", "Zr", "W", "W", "W", "W", "W", "W", "W", "W", "W", "W", "W", "W", "Zr", "Zr", "Zr", "Zr", "W", "W", "W", "W", "Zr", "Zr", "Zr", "Zr", "W", "W", "W", "W", "W", "W", "W", "W", "W", "W", "W", "W", "Zr", "Zr", "Zr", "Zr", "W", "W", "W", "W", "Zr", "Zr", "Zr", "Zr"], "cartesian_positions_angstrom": [[-1.02, 0.725, -16.454], [-3.035, -1.018, -16.427], [-3.551, 1.603, -16.428], [-7.04, -4.514, -16.394], [-5.039, -2.77, -16.383], [-4.548, 6.788, -16.375], [-8.553, 3.29, -16.381], [-4.059, 4.185, -16.353], [-7.544, -1.901, -16.365], [-2.043, 5.921, -16.359], [-6.062, 2.431, -16.348], [-8.056, 0.699, -16.349], [-1.528, 3.358, -14.808], [-2.558, 8.533, -14.798], [-5.519, -0.165, -14.782], [-6.553, 5.038, -14.69], [-3.513, -2.417, -14.178], [-7.506, -6.028, -14.195], [-4.675, 2.727, -14.104], [-8.578, -0.761, -14.123], [-2.502, 0.535, -13.873], [-6.532, -3.111, -13.663], [-3.592, 5.58, -13.594], [-7.575, 2.116, -13.499], [-0.562, 2.285, -12.327], [-2.934, 3.045, -12.26], [-6.693, -0.692, -12.277], [-1.928, 7.435, -12.229], [-2.485, 9.921, -12.152], [-4.697, 0.905, -12.053], [-5.861, 6.632, -12.03], [-8.044, 4.657, -12.074], [-3.072, -1.295, -11.861], [-5.692, 3.781, -11.819], [-0.991, 4.77, -11.299], [-6.085, -3.604, -10.88], [-7.939, 0.809, -10.815], [-3.441, 6.036, -10.764], [-2.225, 0.926, -10.51], [-5.946, 3.504, -8.914], [-10.052, 3.522, -8.804], [-2.009, 3.533, -8.81], [-4.011, 0.032, -8.637], [-8.024, 0.075, -8.47], [-3.981, 6.906, -8.526], [-6.01, -3.487, -8.457], [-8.0, 4.557, -7.861], [-5.955, 1.242, -7.803], [-8.06, -2.325, -7.791], [-3.997, 4.568, -7.774], [-2.032, 8.211, -7.781], [-3.979, -2.275, -7.799], [-1.938, 1.223, -7.717], [-8.027, -2.317, -5.325], [-2.007, 8.11, -5.325], [-6.02, 1.158, -5.325], [-8.027, 4.634, -5.325], [-2.007, 1.158, -5.325], [-4.013, 4.634, -5.325], [-4.013, -2.317, -5.325], [-6.02, -1.158, -4.506], [-8.027, 2.317, -4.506], [-4.013, 2.317, -4.506], [-6.02, 5.793, -4.506], [-8.027, -4.634, -4.506], [-2.007, 5.793, -4.506], [-2.007, -1.158, -4.506], [-6.02, -1.158, -2.048], [-8.027, 2.317, -2.048], [-4.013, 2.317, -2.048], [-6.02, 5.793, -2.048], [-8.027, -4.634, -2.048], [-2.007, 5.793, -2.048], [-2.007, -1.158, -2.048], [-4.013, 0.0, -1.229], [-6.02, 3.476, -1.229], [-2.007, 3.476, -1.229], [-4.013, 6.951, -1.229], [-6.02, -3.476, -1.229], [-8.027, 0.0, -1.229], [-2.007, 10.427, -1.229], [-4.013, 0.0, 1.229], [-6.02, 3.476, 1.229], [-2.007, 3.476, 1.229], [-4.013, 6.951, 1.229], [-6.02, -3.476, 1.229], [-8.027, 0.0, 1.229], [0.0, 0.0, 1.229], [-2.007, 1.158, 2.048], [-4.013, 4.634, 2.048], [-8.027, -2.317, 2.048], [-2.007, 8.11, 2.048], [-4.013, -2.317, 2.048], [-6.02, 1.158, 2.048], [-8.027, 4.634, 2.048], [-2.007, 1.158, 4.506], [-4.013, 4.634, 4.506], [-8.027, -2.317, 4.506], [-2.007, 8.11, 4.506], [-4.013, -2.317, 4.506], [-6.02, 1.158, 4.506], [-8.027, 4.634, 4.506], [-8.027, -4.634, 5.325], [-2.007, 5.793, 5.325], [-6.02, -1.158, 5.325], [-8.027, 2.317, 5.325], [-2.007, -1.158, 5.325], [-4.013, 2.317, 5.325], [-6.02, 5.793, 5.325], [-2.049, -1.114, 7.76], [-5.967, -1.13, 7.783], [-2.088, 5.843, 7.787], [-8.042, -4.712, 7.8], [-6.098, 5.739, 7.777], [-4.051, 2.42, 7.781], [-8.019, 2.239, 7.826], [-8.023, -0.115, 8.604], [-1.924, 3.555, 8.606], [-6.118, -3.435, 8.652], [-1.993, 10.318, 8.706], [-4.131, 7.0, 8.7], [-3.988, 0.112, 8.746], [-6.139, 3.423, 8.877], [-6.195, 5.654, 10.584], [-4.006, 2.705, 10.602], [-7.683, -0.745, 11.039], [-8.588, 4.481, 11.098], [-7.89, 1.81, 11.129], [-2.515, 9.537, 11.092], [-5.568, 0.584, 11.12], [-3.59, 5.395, 11.154], [-1.611, 3.978, 11.144], [-4.575, 7.931, 11.167], [-2.878, 0.116, 11.213], [-6.638, -3.492, 11.185], [-0.967, 1.691, 12.681], [-4.9, -1.728, 12.678], [-1.958, 7.059, 12.691], [-7.974, -2.306, 13.055], [-5.861, 3.576, 13.128], [-4.086, 1.253, 13.167], [-8.908, 2.968, 13.181], [-4.932, 6.317, 13.185], [-5.884, -4.655, 13.715], [-6.978, 0.662, 13.726], [-2.976, 4.061, 13.75], [-1.951, -1.129, 13.823], [-6.465, -1.997, 15.332], [-8.46, -3.731, 15.338], [-8.962, -1.131, 15.342], [-4.46, -0.256, 15.372], [-7.964, -6.33, 15.39], [-3.439, 6.692, 15.386], [-2.451, 1.493, 15.39], [-3.959, -2.865, 15.383], [-9.467, 1.48, 15.388], [-7.465, 3.219, 15.435], [-4.947, 2.344, 15.45], [-5.437, 4.969, 15.452], [-2.939, 4.095, 17.064], [-6.968, 0.609, 17.046], [-1.948, -1.121, 17.073], [-5.956, -4.594, 17.05], [-4.965, -1.7, 17.608], [-0.935, 1.785, 17.615], [-5.957, 3.512, 17.654], [-1.938, 6.986, 17.617], [-3.947, 1.195, 18.181], [-7.963, -2.278, 18.148], [-4.951, 6.417, 18.178], [-8.969, 2.937, 18.177], [-3.453, -1.405, 19.845], [-7.459, -4.88, 19.846], [-4.448, 3.804, 19.868], [-8.463, 0.329, 19.851], [-5.456, -3.146, 19.844], [-1.44, 0.336, 19.846], [-6.461, 2.061, 19.865], [-2.443, 5.544, 19.85], [-5.959, -0.54, 19.849], [-1.944, 2.942, 19.853], [-6.961, 4.677, 19.859], [-2.945, 8.149, 19.848], [-3.951, 1.203, 21.539], [-7.962, -2.276, 21.528], [-4.955, 6.407, 21.524], [-8.963, 2.938, 21.523], [-5.954, -4.589, 22.087], [-1.945, -1.115, 22.053], [-6.959, 0.613, 22.103], [-2.949, 4.095, 22.098], [-4.962, -1.695, 22.637], [-0.937, 1.801, 22.636], [-5.955, 3.514, 22.669], [-1.938, 6.986, 22.634]]}}, {"contact_face": "(111)", "contact_strains_percent": [-1.6, -1.6], "area_angstrom2": 97.6, "formula": "Ge108W52Zr35", "electron_barrier_eV": 0.55, "hole_barrier_eV": 0.1, "interface_energy_J_per_m2": 0.3, "rough_electron_barriers_at_the_semiconductors_upper_and_lower_faces_from_the_field_in_its_middle_eV": [0.44, 0.67], "depth_of_the_deepest_atom_whose_bonding_differs_from_the_bulks_angstrom": 4.1, "k_mesh": [4, 4, 1], "largest_force_eV_per_angstrom": 0.102, "relaxation_settled": true, "thickest_mixed_layer_angstrom": 2.2, "contact_atoms": 87, "contact_atoms_over_3.6_angstrom_from_the_semiconductors": 60, "structure_from_the_learned_potential": {"lattice_angstrom": [[-2.007, 10.427, 0.0], [-8.027, -6.951, 0.0], [-1.373, -1.625, 40.612]], "species": ["W", "W", "W", "W", "W", "W", "W", "W", "W", "W", "W", "W", "Zr", "Zr", "Zr", "Zr", "W", "W", "W", "W", "Zr", "Zr", "Zr", "Zr", "Ge", "Ge", "Ge", "Ge", "Ge", "Ge", "Ge", "Ge", "Ge", "Ge", "Ge", "Zr", "Ge", "Ge", "Zr", "Ge", "Ge", "Ge", "Ge", "Ge", "Ge", "Ge", "Ge", "Ge", "Ge", "Ge", "Ge", "Ge", "Ge", "Ge", "Ge", "Ge", "Ge", "Ge", "Ge", "Ge", "Ge", "Ge", "Ge", "Ge", "Ge", "Ge", "Ge", "Ge", "Ge", "Ge", "Ge", "Ge", "Ge", "Ge", "Ge", "Ge", "Ge", "Ge", "Ge", "Ge", "Ge", "Ge", "Ge", "Ge", "Ge", "Ge", "Ge", "Ge", "Ge", "Ge", "Ge", "Ge", "Ge", "Ge", "Ge", "Ge", "Ge", "Ge", "Ge", "Ge", "Ge", "Ge", "Ge", "Ge", "Ge", "Ge", "Ge", "Ge", "Ge", "Ge", "Ge", "Ge", "Ge", "Ge", "Ge", "Ge", "Ge", "Ge", "Ge", "Ge", "Ge", "Ge", "Ge", "Zr", "Ge", "Ge", "Ge", "Ge", "Ge", "Ge", "Ge", "Ge", "Ge", "Ge", "Ge", "Zr", "Zr", "Zr", "Zr", "W", "W", "W", "W", "Zr", "Zr", "Zr", "Zr", "W", "W", "W", "W", "W", "W", "W", "W", "W", "W", "W", "W", "Zr", "Zr", "Zr", "Zr", "W", "W", "W", "W", "Zr", "Zr", "Zr", "Zr", "W", "W", "W", "W", "W", "W", "W", "W", "W", "W", "W", "W", "Zr", "Zr", "Zr", "Zr", "W", "W", "W", "W", "Zr", "Zr", "Zr", "Zr"], "cartesian_positions_angstrom": [[-6.634, 5.589, -16.317], [-7.142, -3.95, -16.301], [-4.628, 7.318, -16.3], [-3.639, 2.103, -16.299], [-1.61, 3.86, -16.288], [-3.13, -0.5, -16.294], [-8.656, 3.847, -16.286], [-4.126, 4.72, -16.284], [-5.644, 0.374, -16.287], [-7.639, -1.353, -16.274], [-2.626, 9.073, -16.268], [-8.152, 1.259, -16.258], [-5.111, -2.229, -14.673], [-1.144, 1.272, -14.674], [-2.119, 6.476, -14.656], [-6.143, 2.991, -14.637], [-6.151, -5.154, -14.15], [-3.141, 3.52, -14.109], [-4.093, 8.686, -14.07], [-7.179, 0.138, -14.05], [-4.144, 0.657, -13.593], [-5.153, 5.871, -13.55], [-8.141, -2.728, -13.503], [-9.18, 2.405, -13.366], [-7.85, -5.102, -12.163], [-1.769, -0.075, -12.2], [-2.46, 5.056, -12.157], [-5.658, -3.629, -12.116], [-6.029, -1.146, -12.126], [-4.682, 3.584, -11.968], [-6.535, 1.673, -11.982], [-3.531, -2.149, -11.879], [-7.237, 4.115, -11.935], [-3.045, 7.458, -11.794], [-8.518, -0.168, -11.659], [-2.322, 2.421, -11.351], [-4.506, 0.445, -10.827], [-9.776, 3.263, -10.764], [-5.989, 5.826, -10.149], [-8.042, -0.035, -8.921], [-1.997, 3.504, -8.822], [-6.05, -3.476, -8.777], [-3.922, 6.972, -8.754], [-5.956, 3.476, -8.685], [-4.059, -0.001, -8.479], [-10.007, 3.472, -8.386], [-8.052, -2.307, -7.876], [-6.116, 1.16, -7.813], [-4.003, -2.381, -7.796], [-3.941, 4.632, -7.784], [-2.023, 1.243, -7.786], [-1.93, 8.046, -7.798], [-7.951, 4.666, -7.757], [-8.027, -2.317, -5.325], [-2.007, 8.11, -5.325], [-6.02, 1.158, -5.325], [-8.027, 4.634, -5.325], [-2.007, 1.158, -5.325], [-4.013, 4.634, -5.325], [-4.013, -2.317, -5.325], [-6.02, -1.158, -4.506], [-8.027, 2.317, -4.506], [-4.013, 2.317, -4.506], [-6.02, 5.793, -4.506], [-8.027, -4.634, -4.506], [-2.007, 5.793, -4.506], [-2.007, -1.158, -4.506], [-6.02, -1.158, -2.048], [-8.027, 2.317, -2.048], [-4.013, 2.317, -2.048], [-6.02, 5.793, -2.048], [-8.027, -4.634, -2.048], [-2.007, 5.793, -2.048], [-2.007, -1.158, -2.048], [-4.013, 0.0, -1.229], [-6.02, 3.476, -1.229], [-2.007, 3.476, -1.229], [-4.013, 6.951, -1.229], [-6.02, -3.476, -1.229], [-8.027, 0.0, -1.229], [-2.007, 10.427, -1.229], [-4.013, 0.0, 1.229], [-6.02, 3.476, 1.229], [-2.007, 3.476, 1.229], [-4.013, 6.951, 1.229], [-6.02, -3.476, 1.229], [-8.027, 0.0, 1.229], [0.0, 0.0, 1.229], [-2.007, 1.158, 2.048], [-4.013, 4.634, 2.048], [-8.027, -2.317, 2.048], [-2.007, 8.11, 2.048], [-4.013, -2.317, 2.048], [-6.02, 1.158, 2.048], [-8.027, 4.634, 2.048], [-2.007, 1.158, 4.506], [-4.013, 4.634, 4.506], [-8.027, -2.317, 4.506], [-2.007, 8.11, 4.506], [-4.013, -2.317, 4.506], [-6.02, 1.158, 4.506], [-8.027, 4.634, 4.506], [-8.027, -4.634, 5.325], [-2.007, 5.793, 5.325], [-6.02, -1.158, 5.325], [-8.027, 2.317, 5.325], [-2.007, -1.158, 5.325], [-4.013, 2.317, 5.325], [-6.02, 5.793, 5.325], [-6.08, 5.798, 7.738], [-2.024, 5.845, 7.768], [-3.923, 2.379, 7.789], [-7.953, -4.665, 7.778], [-6.095, -1.216, 7.784], [-2.087, -1.084, 7.829], [-8.046, 2.276, 7.859], [-4.165, 0.084, 8.606], [-4.038, 7.016, 8.629], [-5.959, 3.403, 8.648], [-1.863, 3.552, 8.614], [-0.041, -0.026, 8.764], [-8.079, -0.062, 8.787], [-6.087, -3.474, 8.868], [-6.05, 5.818, 10.439], [-4.917, 0.409, 11.008], [-1.046, 3.929, 11.033], [-1.468, 6.669, 11.131], [-1.999, 9.179, 11.096], [-0.553, 1.389, 11.165], [-6.906, -1.18, 11.153], [-5.5, 3.284, 11.204], [-3.919, 7.379, 11.231], [-2.916, 2.229, 11.289], [-4.489, -2.082, 11.293], [-7.915, 4.093, 11.298], [-6.564, -3.819, 12.452], [-7.499, 1.388, 12.53], [-3.463, 4.825, 12.575], [-2.467, -0.379, 12.598], [-8.495, -1.522, 13.169], [-4.542, 1.883, 13.188], [-9.531, 3.672, 13.225], [-5.487, 7.089, 13.243], [-6.491, 4.295, 13.755], [-5.497, -0.966, 13.786], [-1.49, 2.524, 13.797], [-2.468, 7.717, 13.813], [-6.007, 1.654, 15.369], [-8.002, -0.081, 15.37], [-7.503, -2.696, 15.368], [-3.99, 3.382, 15.38], [-1.981, 5.116, 15.381], [-3.488, 0.77, 15.389], [-7.004, -5.294, 15.382], [-2.988, -1.834, 15.388], [-5.013, -3.566, 15.38], [-8.501, 2.518, 15.386], [-4.48, 5.976, 15.398], [-0.99, -0.092, 15.403], [-5.505, -0.958, 17.068], [-1.49, 2.518, 17.074], [-6.504, 4.256, 17.07], [-2.486, 7.725, 17.079], [-3.494, 4.833, 17.612], [-7.508, 1.361, 17.604], [-2.492, -0.383, 17.613], [-6.506, -3.854, 17.602], [-5.503, 7.151, 18.194], [-9.516, 3.675, 18.194], [-4.5, 1.938, 18.186], [-8.512, -1.538, 18.186], [-2.993, 6.282, 19.861], [-7.009, 2.806, 19.85], [-1.992, 1.069, 19.854], [-6.006, -2.407, 19.85], [-5.0, 4.546, 19.857], [-9.015, 1.068, 19.859], [-3.997, -0.668, 19.853], [-8.011, -4.142, 19.854], [-2.491, 3.677, 19.858], [-6.507, 0.201, 19.852], [-3.494, 8.887, 19.861], [-7.508, 5.414, 19.851], [-5.504, 7.152, 21.524], [-9.519, 3.676, 21.515], [-4.502, 1.939, 21.52], [-8.515, -1.536, 21.529], [-1.49, 2.52, 22.101], [-5.505, -0.957, 22.09], [-2.495, 7.733, 22.116], [-6.506, 4.254, 22.095], [-3.495, 4.839, 22.647], [-7.516, 1.356, 22.644], [-2.499, -0.378, 22.634], [-6.508, -3.852, 22.634]]}, "structure_relaxed_in_r2scan": {"lattice_angstrom": [[-2.007, 10.427, 0.0], [-8.027, -6.951, 0.0], [-1.317, -1.591, 40.671]], "species": ["W", "W", "W", "W", "W", "W", "W", "W", "W", "W", "W", "W", "Zr", "Zr", "Zr", "Zr", "W", "W", "W", "W", "Zr", "Zr", "Zr", "Zr", "Ge", "Ge", "Ge", "Ge", "Ge", "Ge", "Ge", "Ge", "Ge", "Ge", "Ge", "Zr", "Ge", "Ge", "Zr", "Ge", "Ge", "Ge", "Ge", "Ge", "Ge", "Ge", "Ge", "Ge", "Ge", "Ge", "Ge", "Ge", "Ge", "Ge", "Ge", "Ge", "Ge", "Ge", "Ge", "Ge", "Ge", "Ge", "Ge", "Ge", "Ge", "Ge", "Ge", "Ge", "Ge", "Ge", "Ge", "Ge", "Ge", "Ge", "Ge", "Ge", "Ge", "Ge", "Ge", "Ge", "Ge", "Ge", "Ge", "Ge", "Ge", "Ge", "Ge", "Ge", "Ge", "Ge", "Ge", "Ge", "Ge", "Ge", "Ge", "Ge", "Ge", "Ge", "Ge", "Ge", "Ge", "Ge", "Ge", "Ge", "Ge", "Ge", "Ge", "Ge", "Ge", "Ge", "Ge", "Ge", "Ge", "Ge", "Ge", "Ge", "Ge", "Ge", "Ge", "Ge", "Ge", "Ge", "Ge", "Zr", "Ge", "Ge", "Ge", "Ge", "Ge", "Ge", "Ge", "Ge", "Ge", "Ge", "Ge", "Zr", "Zr", "Zr", "Zr", "W", "W", "W", "W", "Zr", "Zr", "Zr", "Zr", "W", "W", "W", "W", "W", "W", "W", "W", "W", "W", "W", "W", "Zr", "Zr", "Zr", "Zr", "W", "W", "W", "W", "Zr", "Zr", "Zr", "Zr", "W", "W", "W", "W", "W", "W", "W", "W", "W", "W", "W", "W", "Zr", "Zr", "Zr", "Zr", "W", "W", "W", "W", "Zr", "Zr", "Zr", "Zr"], "cartesian_positions_angstrom": [[-6.621, 5.595, -16.339], [-7.123, -3.948, -16.339], [-4.612, 7.33, -16.329], [-3.62, 2.126, -16.326], [-1.597, 3.862, -16.349], [-3.106, -0.487, -16.318], [-8.635, 3.86, -16.306], [-4.118, 4.735, -16.34], [-5.628, 0.388, -16.315], [-7.626, -1.337, -16.317], [-2.612, 9.084, -16.311], [-8.136, 1.262, -16.288], [-5.104, -2.214, -14.706], [-1.12, 1.286, -14.705], [-2.114, 6.46, -14.734], [-6.127, 3.006, -14.665], [-6.107, -5.109, -14.127], [-3.127, 3.562, -14.145], [-4.1, 8.715, -14.082], [-7.177, 0.13, -14.048], [-4.11, 0.672, -13.635], [-5.126, 5.907, -13.619], [-8.142, -2.75, -13.643], [-9.155, 2.396, -13.441], [-7.845, -5.02, -12.152], [-1.719, -0.047, -12.201], [-2.375, 5.039, -12.165], [-5.571, -3.596, -12.069], [-6.015, -1.166, -12.134], [-4.635, 3.651, -11.946], [-6.469, 1.676, -12.043], [-3.395, -2.165, -11.715], [-7.201, 4.086, -11.935], [-2.958, 7.432, -12.018], [-8.483, -0.104, -11.562], [-2.318, 2.437, -11.334], [-4.538, 0.397, -10.844], [-9.723, 3.376, -10.793], [-6.048, 5.754, -10.047], [-8.063, -0.038, -8.85], [-2.031, 3.502, -8.796], [-6.07, -3.484, -8.716], [-3.954, 6.95, -8.766], [-5.961, 3.432, -8.671], [-4.03, -0.017, -8.483], [-10.001, 3.47, -8.403], [-8.071, -2.337, -7.867], [-6.086, 1.146, -7.814], [-4.007, -2.402, -7.786], [-3.972, 4.623, -7.758], [-2.005, 1.233, -7.78], [-1.984, 8.047, -7.808], [-7.943, 4.643, -7.736], [-8.027, -2.317, -5.325], [-2.007, 8.11, -5.325], [-6.02, 1.158, -5.325], [-8.027, 4.634, -5.325], [-2.007, 1.158, -5.325], [-4.013, 4.634, -5.325], [-4.013, -2.317, -5.325], [-6.02, -1.158, -4.506], [-8.027, 2.317, -4.506], [-4.013, 2.317, -4.506], [-6.02, 5.793, -4.506], [-8.027, -4.634, -4.506], [-2.007, 5.793, -4.506], [-2.007, -1.158, -4.506], [-6.02, -1.158, -2.048], [-8.027, 2.317, -2.048], [-4.013, 2.317, -2.048], [-6.02, 5.793, -2.048], [-8.027, -4.634, -2.048], [-2.007, 5.793, -2.048], [-2.007, -1.158, -2.048], [-4.013, 0.0, -1.229], [-6.02, 3.476, -1.229], [-2.007, 3.476, -1.229], [-4.013, 6.951, -1.229], [-6.02, -3.476, -1.229], [-8.027, 0.0, -1.229], [-2.007, 10.427, -1.229], [-4.013, 0.0, 1.229], [-6.02, 3.476, 1.229], [-2.007, 3.476, 1.229], [-4.013, 6.951, 1.229], [-6.02, -3.476, 1.229], [-8.027, 0.0, 1.229], [0.0, 0.0, 1.229], [-2.007, 1.158, 2.048], [-4.013, 4.634, 2.048], [-8.027, -2.317, 2.048], [-2.007, 8.11, 2.048], [-4.013, -2.317, 2.048], [-6.02, 1.158, 2.048], [-8.027, 4.634, 2.048], [-2.007, 1.158, 4.506], [-4.013, 4.634, 4.506], [-8.027, -2.317, 4.506], [-2.007, 8.11, 4.506], [-4.013, -2.317, 4.506], [-6.02, 1.158, 4.506], [-8.027, 4.634, 4.506], [-8.027, -4.634, 5.325], [-2.007, 5.793, 5.325], [-6.02, -1.158, 5.325], [-8.027, 2.317, 5.325], [-2.007, -1.158, 5.325], [-4.013, 2.317, 5.325], [-6.02, 5.793, 5.325], [-6.122, 5.766, 7.734], [-2.083, 5.801, 7.777], [-3.946, 2.37, 7.764], [-7.966, -4.668, 7.8], [-6.108, -1.244, 7.785], [-2.096, -1.089, 7.82], [-8.042, 2.258, 7.855], [-4.186, 0.08, 8.598], [-4.076, 7.019, 8.593], [-5.96, 3.396, 8.648], [-1.912, 3.5, 8.692], [-0.025, -0.039, 8.713], [-8.111, -0.106, 8.716], [-6.08, -3.489, 8.887], [-5.998, 5.903, 10.461], [-4.866, 0.473, 11.004], [-0.898, 3.975, 11.086], [-1.344, 6.775, 11.11], [-1.903, 9.237, 11.052], [-0.443, 1.454, 11.149], [-6.825, -1.087, 11.144], [-5.367, 3.404, 11.18], [-3.777, 7.437, 11.169], [-2.802, 2.23, 11.182], [-4.427, -2.006, 11.259], [-7.834, 4.185, 11.323], [-6.468, -3.745, 12.59], [-7.428, 1.454, 12.686], [-3.382, 4.919, 12.695], [-2.357, -0.349, 12.722], [-8.415, -1.45, 13.171], [-4.423, 1.977, 13.153], [-9.466, 3.745, 13.222], [-5.372, 7.172, 13.199], [-6.403, 4.346, 13.778], [-5.401, -0.899, 13.799], [-1.412, 2.595, 13.781], [-2.388, 7.783, 13.851], [-5.917, 1.709, 15.408], [-7.917, -0.032, 15.42], [-7.42, -2.634, 15.41], [-3.91, 3.438, 15.395], [-1.903, 5.182, 15.421], [-3.416, 0.826, 15.416], [-6.927, -5.239, 15.41], [-2.909, -1.772, 15.424], [-4.924, -3.507, 15.413], [-8.413, 2.583, 15.438], [-4.419, 6.045, 15.43], [-0.901, -0.032, 15.438], [-5.421, -0.907, 17.086], [-1.41, 2.571, 17.087], [-6.423, 4.308, 17.088], [-2.41, 7.781, 17.107], [-3.416, 4.88, 17.656], [-7.427, 1.407, 17.661], [-2.416, -0.33, 17.662], [-6.428, -3.803, 17.654], [-5.428, 7.2, 18.204], [-9.436, 3.726, 18.209], [-4.42, 1.987, 18.194], [-8.433, -1.491, 18.204], [-2.918, 6.331, 19.888], [-6.932, 2.853, 19.881], [-1.917, 1.116, 19.884], [-5.93, -2.358, 19.882], [-4.925, 4.592, 19.88], [-8.938, 1.114, 19.892], [-3.923, -0.621, 19.892], [-7.933, -4.096, 19.883], [-2.416, 3.723, 19.879], [-6.431, 0.247, 19.887], [-3.42, 8.937, 19.891], [-7.433, 5.46, 19.881], [-5.427, 7.2, 21.562], [-9.442, 3.722, 21.563], [-4.427, 1.986, 21.558], [-8.438, -1.489, 21.569], [-1.413, 2.565, 22.102], [-5.43, -0.913, 22.119], [-2.421, 7.776, 22.126], [-6.43, 4.297, 22.106], [-3.417, 4.886, 22.67], [-7.443, 1.398, 22.686], [-2.42, -0.337, 22.678], [-6.428, -3.806, 22.676]]}}], "notes_on_the_results": {"notes": ["at electron barriers under 0.28 eV the Fermi level is inside r²SCAN's own conduction band, whose electrons may hold the barrier up", "at hole barriers under 0.02 eV the Fermi level is inside r²SCAN's own valence band, whose holes may hold the barrier up", "in all of its cells the two crystals have mixed, so the interface isn't abrupt: the barrier there is that of the mixed layer found, and not of the contact's own crystal and face, and the interface energy includes the heat of that reaction, as far as this thin cell and short search let it go", "the search could add or remove atoms at the chemical potentials given, as if from a reservoir, and the interface energy includes what that gained; had the two crystals been their only source, with pure elements left over, the same cells would give 0.40 J/m², or less if those elements reacted in turn"]}, "run_times": ["structure search with the learned potential PET-MAD, 2 runs (195 atoms): 735 to 843 s each on 16 vCPUs (AMD EPYC, Intel Xeon).", "r²SCAN relaxation in our DFT code, 2 runs (195 atoms): 208 to 331 s each on 60 vCPUs (AMD EPYC).", "r²SCAN single point in our DFT code (195 atoms): 1,290 s on 60 vCPUs (Intel Xeon).", "r²SCAN single point in our DFT code (195 atoms): 274 s on 60 vCPUs (AMD EPYC)."]}